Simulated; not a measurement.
{"formula": "Ra2AmIrO6", "space_group": "Fm-3m", "property": "Bader charges", "method": {"name": "r²SCAN, with Bader's analysis of the density", "program": "our DFT code", "known_error": "In our tests on over 100 crystals, our DFT code's and VASP's mean charges of an element differed by 0.01 e in the median, and by about 0.3 e at most, in perchlorates, where our DFT code's match a calculation with all the electrons."}, "notes": ["A Bader charge is not an oxidation state: in a salt it's usually smaller, and in an alloy it also counts how the atoms share the space.", "Our own script averages the atoms' charges, and gives any maximum of the density on a bond between two like atoms of a non-metal or metalloid to those atoms.", "Electrons between the atoms, as in an electride, count as an atom's unless the density has a maximum there.", "The values leave out spin–orbit coupling.", "The remaining notes are on the crystal's structure and ground state.", "Nearly all the compounds of Am and Ra from which the hull is built are copies of like elements' compounds, so a missing competing phase is likelier than usual.", "A partly filled 5f shell has several states in r²SCAN, and a calculation can end in one that is up to 0.1 eV per atom above the lowest, with another gap and another ranking of the magnetic orders. In our tests against measurement, r²SCAN bound trivalent americium too weakly, by about 0.8 eV for each Am atom, and tetravalent by 0.4. So it can make americium divalent where it really isn't.", "The ground state's moments on americium are the spins alone, without the orbital moments that spin–orbit coupling brings. In trivalent americium, the usual kind, the orbital moment cancels the spin, so americium may really have no moment.", "r²SCAN puts the filled 5f levels of americium too high and the empty ones too low, which can close a gap, and then makes its magnetic order unreliable.", "Without a U, r²SCAN can turn an insulating oxide or halide with moments into a metal.", "The magnetic orders were compared without spin–orbit coupling, which is strong on Ir, and can change which is lowest.", "r²SCAN can give a metal moments that are too large, or that the real one lacks, and can choose the wrong order."], "values": {"mean_charges_e": {"Ra": 1.62, "Am": 2.1, "Ir": 1.88, "O": -1.2}, "mean_basin_volumes_Å3": {"Ra": 25.1, "Am": 15.8, "Ir": 11.6, "O": 12.7}}, "structure": {"cell": {"a": 8.501}, "sites": [["Ra", "8c", 0.25, 0.25, 0.25], ["Am", "4a", 0, 0, 0], ["Ir", "4b", 0.5, 0.5, 0.5], ["O", "24e", 0.2651, 0, 0]], "relaxed_in": "r²SCAN", "starting_structure": "a guess, made by putting other elements into another crystal's structure, with its cell estimated from like compounds, by learned potentials and a fit to DFT's volumes"}, "ground_state": {"method": "r²SCAN", "program": "our DFT code", "energy_above_hull_meV_per_atom": 3, "magnetic_order": "ferrimagnetic"}, "run_times": {"this_property": ["Our DFT code, r²SCAN single point with Bader charges (10 atoms, 8×8×8 k-mesh, spin-polarised): 58 s on 4 vCPUs (Intel Xeon)."]}}